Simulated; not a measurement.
{"step": "SiH3SiH2* → SiH3* + SiH2*", "covered_by": "Si*, 20 in the cell, or 14.8 a nm²", "face": "Mo₃Si(110)", "about": "Part of a network of reactions for the thermal atomic layer deposition of Mo3Si on itself. The slab was cut from the crystal at rev-vdW-DF2's lattice (a = 4.891 Å), and is 6.7 Å thick, with its lowest 44% of atoms held and Si outermost. In rev-vdW-DF2 it had the lowest surface energy of 15 endings of 5 low-index faces that aren't polar, each in its smallest cell, at chemical potentials midway between those of the film's equilibria with its two neighbouring solids. In rev-vdW-DF2's tests of this slab with Cl, CO and an adatom, a finer k-mesh than the energies' moved an energy of adsorption by up to 0.008 eV (0.5%), a wider cell (where the site was the same) by 0.005 eV (0.3%), and more held layers by 0.05 eV (3.1%), where the percentages are of those energies' mean size.", "method": "Plane-wave PAW DFT in our DFT code. rev-vdW-DF2 made the structures and vibrations, from starts that learned potentials proposed, and r²SCAN+rVV10, optB88-vdW and RPBE are single points on those structures. optB88-vdW is close kin to rev-vdW-DF2, so their agreement shows little. RPBE has no dispersion, so it binds large fragments too weakly, to the slab and to each other. A star marks what is adsorbed. Energies are electronic, with no zero-point energy unless they say so. PET-MAD ran with D3 dispersion. The slab is Mo48Si24, with its lowest 32 atoms held, in a cell of 1.35 nm² by 25 Å, with a dipole correction. Its k-mesh is 2×2 shifted for structures and 3×3 shifted for energies, which are extrapolated from a Gaussian smearing of 0.2 eV. Each energy had a search for lower electronic states. rev-vdW-DF2's also tested for a magnet, and the other methods have spin only where it found one. In a bond or a structure the slab's atoms are marked (s) and the layer's (l), and z is from the slab's highest atom under the layer alone. Atoms count as bonded within 1.22 times the sum of their covalent radii plus 0.1 Å, and hollows of different stacking aren't told apart. Wavenumbers are with the slab held still, so by the reduced mass the stretch of a bond to one of its atoms is too low, by up to about half where that atom is much the lighter. The layer is held still too, so the stretch of a heavy atom's bond to one of its light atoms can be several times too low. The layer serves as the surface. Its atoms stay near their places in the lowest arrangement found in which all touch the slab, and none of the slab's moves by over about 1.8 Å. Each energy is taken against that layer alone. Whatever the equation names is added to the whole layer. Whether such a layer would form, or last at a process's temperature, isn't tested here. Each reactant and product is at its lowest found, in a cell of its own with the whole layer.", "the_layer_alone_in_rev-vdW-DF2": {"copies_by_their_bonds": {"Si to 3 Mo and 2 Si": 8, "Si to 2 Mo and 1 Si": 4, "Si to 1 Mo and 1 Si": 4, "Si to 2 Mo and 2 Si": 2, "Si to 1 Mo": 2}, "contacts_of_bonding_length_between_copies": {"Si–Si": 27}}, "search": "The learned potential PET-MAD began 18 scans and 40 guesses with the bonds half made, and refined the lowest. DFT tried 3 of its lowest paths, and a lower one may exist. Moves between sites are taken to be faster than the step.", "known_errors": ["Against 15 barriers of small molecules on Ru, Rh, Ir and NiAl, derived from measurements (three are those of functionals that match molecular beams, one of them RPBE), the mean absolute error was 0.41 eV (46% of the mean size) in rev-vdW-DF2, 0.50 (55%) in r²SCAN+rVV10, 0.35 (39%) in optB88-vdW and 0.16 (18%) in RPBE. On average rev-vdW-DF2 put the 7 from the gas 0.56 eV (77%) too low, the 5 splittings on the surface 0.29 eV (31%) too low and the 3 recombinations 0.28 eV (22%) too high. In rev-vdW-DF2, 29 differences between them of over 0.2 eV (0.87 on average) were 58% off, and 86% had the right sign. So rev-vdW-DF2 missed our pass mark (0.2 eV and 25%, with differences under 50% off and 85% right in sign). RPBE met it. Trends between faces are barely tested. No measured case had a halogen, a precursor or a large ligand, or was on Mo or a silicide.", "That check is of clean faces. Among spectators only two values were checked, water's binding among O on Ru and CO's barrier to burning among O on Rh (with 0.44 of a layer, against the measured 0.5), and the mean absolute error was 0.18 eV (20% of the mean size) in rev-vdW-DF2, 0.33 (37%) in r²SCAN+rVV10, 0.18 (21%) in optB88-vdW and 0.27 (30%) in RPBE. These are too few for a pass.", "A lower arrangement may exist. A fragment that is no step's reactant has seldom had such a start.", "Of 161 random states and tops on covered faces, a search twice as long from another seed found one lower by over 0.1 eV for 29 (18%), by 1.12 eV at most, and only a higher one for 25. It found one for 1 of the 2 that had none.", "In 14 random cases with no spin in the narrower cells, VASP's r²SCAN+rVV10 gave the saddles' heights over their two ends within 0.008 eV of this program's on average (1.0% of their mean size), and 0.04 eV at worst."], "outcome": "The top is a saddle that was converged on DFT's forces, with a negative curvature along its mode. DFT relaxations from its two sides gave the structures before and after it. Those could stop at 0.05 eV/Å, so either may be a shelf and no true minimum.", "top_above_the_reactants_eV": {"covered": {"rev-vdW-DF2": 0.97, "r²SCAN+rVV10": 0.95, "optB88-vdW": 1.11, "RPBE": 0.97, "range": "0.16 eV, 16% of their mean size (0.16 eV without RPBE)"}, "clean": {"rev-vdW-DF2": 0.4, "r²SCAN+rVV10": 0.42, "optB88-vdW": 0.39, "RPBE": 0.42}}, "top_above_the_products_eV": {"covered": {"rev-vdW-DF2": 1.49, "r²SCAN+rVV10": 1.43, "optB88-vdW": 1.87, "RPBE": 1.45, "range": "0.44 eV, 28% of their mean size (0.44 eV without RPBE)"}, "clean": {"rev-vdW-DF2": 0.64, "r²SCAN+rVV10": 0.7, "optB88-vdW": 0.58, "RPBE": 0.61}}, "reaction_energy_eV": {"covered": {"rev-vdW-DF2": -0.52, "r²SCAN+rVV10": -0.48, "optB88-vdW": -0.76, "RPBE": -0.48, "range": "0.28 eV, 50% of their mean size (0.28 eV without RPBE)", "signs": "agree"}, "clean": {"rev-vdW-DF2": -0.24, "r²SCAN+rVV10": -0.28, "optB88-vdW": -0.19, "RPBE": -0.2}}, "rise_of_the_top_from_the_clean_face_eV": {"rev-vdW-DF2": 1.82, "r²SCAN+rVV10": 1.95, "optB88-vdW": 1.67, "RPBE": 1.76, "range": "0.28 eV, 16% of their mean size (0.28 eV without RPBE)", "signs": "agree"}, "rates": {"about": "By transition-state theory, at kT/h over the highest in free energy of the top and the two sides, with no tunnelling, diffusion or count of equivalent paths. Where two fragments meet, a constant is per site, and is to be multiplied by both coverages. The adsorbate's atoms vibrate harmonically on a rigid slab, with imaginary modes and those under 50 cm⁻¹ raised to that, which understates the entropy of what is loosely bound. They leave out the layer's own vibrations and the entropy of its arrangements.", "°C": [200, 300, 400], "forward": {"rev-vdW-DF2_zero_point_change_to_the_top_eV": -0.04, "rev-vdW-DF2_prefactor_over_the_top_at_300_°C_per_s": "1.2e+12", "log10_rate_constant_per_s": {"rev-vdW-DF2": [2.2, 3.9, 5.2], "r²SCAN+rVV10": [2.4, 4.1, 5.3], "optB88-vdW": [0.7, 2.7, 4.1], "RPBE": [2.1, 3.9, 5.1], "range": [1.7, 1.4, 1.2], "range_without_RPBE": [1.7, 1.4, 1.2]}}, "backward": {"rev-vdW-DF2_zero_point_change_to_the_top_eV": -0.04, "rev-vdW-DF2_prefactor_over_the_top_at_300_°C_per_s": "3.8e+12", "log10_rate_constant_per_s": {"rev-vdW-DF2": [-2.8, -0.1, 1.8], "r²SCAN+rVV10": [-2.2, 0.4, 2.2], "optB88-vdW": [-6.9, -3.5, -1.1], "RPBE": [-2.5, 0.2, 2.0], "range": [4.7, 3.9, 3.3], "range_without_RPBE": [4.7, 3.9, 3.3]}}}, "in_rev-vdW-DF2": {"apart": {"SiH3SiH2*": "Si to 1 Si", "SiH2*": "Si to 2 Si", "SiH3*": "Si to 1 Si"}, "along_the_path": {"before": {"eV_against_the_top_on_the_structures_mesh": -0.82, "parting_Si1–Si4_Å": 2.35, "bonded": "Si to 1 Si"}, "top": {"eV_against_the_top_on_the_structures_mesh": 0.0, "parting_Si1–Si4_Å": 2.66, "bonded": "Si to 3 Si; Si to 1 Si"}, "after": {"eV_against_the_top_on_the_structures_mesh": -0.52, "parting_Si1–Si4_Å": 3.47, "bonded": "Si to 2 Si; Si to 1 Si"}}, "at_the_top": {"bonds_to_the_slab_Å": {"Si1–Si(l)": [2.47, 2.49, 2.6], "Si4–Si(l)": [2.85]}, "own_bonds_Å": {"Si1–H2": 1.51, "Si1–H3": 1.51, "Si1–Si4": 2.66, "Si4–H5": 1.5, "Si4–H6": 1.5, "Si4–H7": 1.49}, "bader_charge_e": 0.03, "bader_charges_e": {"Si1": 1.3, "H2": -0.61, "H3": -0.62, "Si4": 1.88, "H5": -0.63, "H6": -0.64, "H7": -0.64}, "work_function_eV": {"the_layer_alone": 4.7, "with_it": 4.67}, "wavenumbers_cm-1": "148i 79 107 115 187 230 249 377 410 450 583 593 776 854 878 919 2036 2052 2087 2114 2145", "structure_Å": "Si1 0.00 0.00 2.92; H2 1.11 -0.47 3.83; H3 -1.31 -0.37 3.58; Si4 -0.34 2.31 4.19; H5 -0.43 1.40 5.39; H6 -1.70 2.86 3.93; H7 0.64 3.38 4.55; Si(l) -1.22 0.86 0.80; Si(l) 0.44 -1.40 0.93; Si(l) 1.14 1.90 1.79"}}, "doubts": ["Some of these results are doubtful; see the notes after them."], "notes_on_the_results": {"doubts": ["SiH2* moves distant atoms of the slab or the layer by up to 1.13 Å, so its energy may include a change of the face itself.", "In rev-vdW-DF2 1 of 5 starts of SiH2* didn't stay as they were. The lowest of those moved an atom of the surface by 1.6 Å, 0.40 eV above the given state.", "SiH3* moves distant atoms of the slab or the layer by up to 0.58 Å, so its energy may include a change of the face itself."]}, "run_times": ["a search for a fragment's layers with the learned potential PET-MAD (104 atoms): 2,033 s on 16 vCPUs (AMD EPYC).", "anneals by molecular dynamics, and relaxations with a learned potential, and not DFT (92 atoms): 119 s on one shared H100.", "relaxations with a learned potential, and not DFT (92 atoms): 2 s on one shared H100.", "rev-vdW-DF2 relaxation of a slab in our DFT code, 5 runs (92 atoms): 88 to 107 s each on 16 vCPUs (AMD EPYC, Intel Xeon).", "rev-vdW-DF2 single point on a slab in our DFT code, with a search for lower electronic states, 4 runs (92 to 99 atoms): 17 to 721 s each on 16 vCPUs (AMD EPYC, Intel Xeon).", "a search for a fragment's poses with the learned potential PET-MAD (99 atoms): 261 s on 16 vCPUs (AMD EPYC).", "a search for a step's saddles with the learned potential PET-MAD (99 atoms): 1,804 s on 16 vCPUs (AMD EPYC).", "rev-vdW-DF2 search for a saddle and its ends in our DFT code, with the learned potential PET-MAD choosing the steps (99 atoms): 2,284 s on 16 vCPUs (Intel Xeon).", "r²SCAN+rVV10 single point on a slab in our DFT code, with a search for lower electronic states, 2 runs (92 to 99 atoms): 133 to 210 s each on 16 vCPUs (AMD EPYC, Intel Xeon).", "optB88-vdW single point on a slab in our DFT code, with a search for lower electronic states, 2 runs (92 to 99 atoms): 49 to 67 s each on 16 vCPUs (AMD EPYC).", "RPBE single point on a slab in our DFT code, with a search for lower electronic states, 2 runs (92 to 99 atoms): 53 to 129 s each on 16 vCPUs (Intel Xeon).", "rev-vdW-DF2 force constants of an adsorbate by finite differences in our DFT code, 2 runs (99 atoms): 347 to 813 s each on 16 vCPUs (Intel Xeon)."]}